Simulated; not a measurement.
{"formula": "InGaO3", "space_group": "R-3", "property": "elastic stiffness", "method": {"name": "r²SCAN, from the stresses under strains of about 1% with the atoms relaxed, at 0 K", "program": "dft", "known_error": "In our tests of r²SCAN on semiconductors and insulators without moments, the bulk modulus was typically 6% from the measured one (167 crystals), and the shear modulus 4%, mostly too high (57)."}, "notes": ["The constants are the independent ones, in Voigt's notation, with x along a and y in the plane of a and b.", "The first three moduli are a polycrystal's, as Hill's means of Reuss's and Voigt's bounds, and they give the sound speeds and the Debye temperature. The hydrostatic bulk modulus is a single crystal's, in the limit of zero pressure. The minimum conductivity is Cahill's estimate of what vibrations alone would carry in the same solid fully disordered, at high temperature, and isn't the crystal's.", "An elastically stable crystal can still have unstable vibrations.", "The remaining notes are on the crystal's structure and ground state.", "The gap of an oxide of Zn, Cd, In or tetravalent Sn in r²SCAN is often half the real one."], "structure": {"cell": {"a": 5.226, "c": 14.113}, "sites": [["In", "6c", 0, 0, 0.1382], ["Ga", "6c", 0, 0, 0.3504], ["O", "18f", 0.0223, 0.3797, 0.9216]], "relaxed_in": "r²SCAN", "starting_structure": "a calculated one from the Alexandria database"}, "values": {"bulk_modulus_GPa": 202, "shear_modulus_GPa": 80.7, "young_modulus_GPa": 214, "poisson_ratio": 0.32, "elastically_stable": true, "elastic_constants_GPa": {"C11": 345, "C12": 169, "C13": 126, "C33": 296, "C44": 73.8, "C14": 11.9, "C15": 21.6}, "density_g_per_cm3": 6.94, "hydrostatic_bulk_modulus_GPa": 200, "bulk_modulus_bounds_GPa": [200, 203], "shear_modulus_bounds_GPa": [76.7, 84.7], "universal_anisotropy_index": 0.53, "bulk_over_shear_modulus": 2.5, "young_moduli_along_x_y_z_GPa": [229, 229, 234], "linear_compressibilities_along_x_y_z_per_TPa": [1.41, 1.41, 2.17], "longitudinal_sound_speed_km_per_s": 6.68, "transverse_sound_speed_km_per_s": 3.41, "mean_sound_speed_km_per_s": 3.82, "debye_temperature_K": 510, "minimum_lattice_thermal_conductivity_W_per_m_K": 1.5}, "ground_state": {"method": "r²SCAN", "program": "dft", "energy_above_hull_meV_per_atom": 44, "magnetic_order": "none"}, "notes_on_the_results": {"notes": ["The remaining notes are on the crystal's structure and ground state.", "The crystal lies 44 meV per atom above another structure of this formula, a measured one (COD 4031807) in space group P6_3/mmc."]}, "run_times": {"this_property": ["r²SCAN relaxation in a fixed cell for the elastic constants, 4 runs (10 atoms, 196 k-points, 4 steps): 9 to 13 s each on 16 vCPUs (AMD EPYC), summing to 42 s."]}}